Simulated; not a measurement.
{"formula": "CaF2", "space_group": "Fm-3m", "property": "a dopant's or impurity's charge states, levels and formation energy", "of": {"defect": "Ge on Ca's site"}, "series": ["Guests on Ca's site in CaF2 (Fm-3m)", "Ge on Ca's site in different crystals"], "results": {"r²SCAN": {"method": {"name": "r²SCAN supercell at one k-point, searched from several starting structures in PBEsol, corrected for its size, and set against HSE06's band edges, with the energies of the states that are stable or nearly so from a larger supercell of 117 atoms", "program": "VASP 6.6.1 for the supercells and the alignment of the band edges, and our DFT code for the host's permittivities, gap in HSE06 and competing phases, with our own scripts for the search, the relaxations and the size correction", "known_error": "As it's run here, against 16 measured levels of s and p elements on a site (12 in Si or Ge), this method was 0.09 eV off on average, or 7% of the gap (34% at worst), where guessing mid-gap is 31% off. That passed our mark. It gave no value for 2 more. The tests of the method as it's run here weren't blind: the calculation, and our rules for which values count, were refined after results on those cases had been seen, though nothing was fitted to them. Formation energies were checked only for 8 interstitial 3d metals in Si, and were 0.43 eV (16%) from measured ones on average, and mostly too low.", "formation_energies": "They are VASP's, all raised by 0.08 eV, which is our DFT code's difference from it on single points at a charge of 0, each with its own elements. That is because VASP's PAW files here are lighter. At a charge of +2 the shifted energy still lies about 0.37 eV above our DFT code's."}, "values": {"host_band_gap_in_HSE06_eV": 9.44, "stable_charges": [2, 0, -1, -2, -3, -4], "further_charges_may_be_stable": true, "transition_levels": [{"charges": "+2/0", "above_valence_band_eV": 3.9, "below_conduction_band_eV": 5.55}, {"charges": "0/-1", "above_valence_band_eV": 7.99, "below_conduction_band_eV": 1.46}, {"charges": "-1/-2", "above_valence_band_eV": 8.15, "below_conduction_band_eV": 1.29}, {"charges": "-2/-3", "above_valence_band_eV": 8.18, "below_conduction_band_eV": 1.27}, {"charges": "-3/-4", "above_valence_band_eV": 9.19, "below_conduction_band_eV": 0.26}], "formation_energy_with_fermi_level_at_valence_band_top_eV": {"+2": -6.74, "+1": -2.15, "0": 1.06, "-1": 9.05, "-2": 17.2, "-3": 25.38, "-4": 34.57}, "formation_energy_with_fermi_level_in_mid_gap_eV": 1.06, "growth_for_these_energies": {"favours_the_defect": "most", "chemical_potentials_from_elements_at_0_K_eV": {"Ge": 0.0, "Ca": -5.87}, "in_equilibrium_with": ["elemental Ge", "solid CaGeF₆ (structure by analogy)"]}, "unpaired_electrons": {"+2": 0, "0": 0, "-1": 1, "-2": 0, "-3": 1, "-4": 0}, "capture_of_a_carrier": {"charge_before": -1, "captures": "hole", "zero_phonon_line_eV": 7.99, "relaxation_energy_eV": 2.54, "mean_phonon_energy_meV": 33, "huang_rhys_factor": 77.9, "classical_barrier_to_nonradiative_capture_eV": 2.93, "emission_peak_if_radiative_eV": 5.45, "emission_width_at_300_K_eV": 0.91}}, "bader_charges": {"method": "Bader's partition of r²SCAN's density in our DFT code, on VASP's structures and spins, in units of e. They are usually much smaller than formal charges.", "by_the_cell's_charge": {"+2": {"guest": 2.81, "atom_that_it_replaces": 1.69, "nearest_neighbours": [{"element": "F", "count": 6, "mean_charge": -0.77, "in_the_perfect_crystal": -0.85}]}, "0": {"guest": 1.56, "atom_that_it_replaces": 1.69, "nearest_neighbours": [{"element": "F", "count": 8, "mean_charge": -0.83, "in_the_perfect_crystal": -0.85}]}, "−1": {"guest": 0.87, "atom_that_it_replaces": 1.69, "nearest_neighbours": [{"element": "F", "count": 4, "mean_charge": -0.84, "in_the_perfect_crystal": -0.85}]}, "−2": {"guest": 0.2, "atom_that_it_replaces": 1.69, "nearest_neighbours": [{"element": "F", "count": 4, "mean_charge": -0.85, "in_the_perfect_crystal": -0.85}]}, "−3": {"guest": -0.54, "atom_that_it_replaces": 1.69, "nearest_neighbours": [{"element": "F", "count": 2, "mean_charge": -0.85, "in_the_perfect_crystal": -0.85}]}, "−4": {"guest": -1.14, "atom_that_it_replaces": 1.69, "nearest_neighbours": [{"element": "F", "count": 2, "mean_charge": -0.85, "in_the_perfect_crystal": -0.85}]}}}, "second_code": {"method": "Our DFT code repeated the stable states in r²SCAN as single points on VASP's structures and spins, with its own PAW files and its own energies of the elements. It then searched each for a lower electronic state, with the spin free and the atoms held. The structures, the band edges, any change in a larger supercell and any hydrogen-like estimate are taken from the first calculation, so those aren't checked.", "levels_above_valence_band": {"(+2/0)": {"VASP_eV": 3.9, "dft_eV": 4.08, "difference_as_percent_of_the_gap": 2.0}, "(0/−1)": {"VASP_eV": 7.99, "dft_eV": 7.89, "difference_as_percent_of_the_gap": -1.0}, "(−1/−2)": {"VASP_eV": 8.15, "dft_eV": 8.13, "difference_as_percent_of_the_gap": -0.2}, "(−2/−3)": {"VASP_eV": 8.18, "dft_eV": 8.1, "difference_as_percent_of_the_gap": -0.8}, "(−3/−4)": {"VASP_eV": 9.19, "dft_eV": 9.11, "difference_as_percent_of_the_gap": -0.8}}, "formation_energy_from_the_elements_in_mid_gap": {"VASP_eV": 6.86, "dft_eV": 6.93, "difference_as_percent": 1.1}, "search_by_charge": {"+2": "It found no state more than 0.05 eV lower.", "0": "It found no state more than 0.05 eV lower.", "−1": "It found no state more than 0.05 eV lower.", "−2": "It found no state more than 0.05 eV lower.", "−3": "It found no state more than 0.05 eV lower.", "−4": "It found no state more than 0.05 eV lower."}}, "g0w0": {"method": "Our DFT code ran G₀W₀ from r²SCAN, without spin–orbit coupling, on the host's own cell, with a k-mesh of 4×4×4, and on the defect's closed shells, with the supercell's 60 sites and one k-point. A closed shell's quasiparticle gives the level with the atoms held, and our own code corrects that for the cell's size, taking its charge as a point. VASP's energy of the relaxation that follows is added where an electron leaves, and subtracted where one arrives. A level that takes several electrons at once is the mean of its steps. These levels weren't converged in the cell's size or checked against measurements, and a d or f level can depend strongly on the functional from which G₀W₀ starts.", "host's_gap_eV": 11.57, "levels": {"(+2/0)": {"r²SCAN's_level_as_percent_of_HSE06's_gap": 41, "G₀W₀'s_level_above_its_valence_band_eV": 5.22, "as_percent_of_its_gap": 45, "steps": [{"from_charge": 2, "to_charge": 1, "G₀W₀'s_level_with_the_atoms_held_eV": 9.69, "r²SCAN's_relaxation_energy_eV": 3.13, "change_in_a_larger_supercell_eV": -0.33}, {"from_charge": 0, "to_charge": 1, "G₀W₀'s_level_with_the_atoms_held_eV": 2.34, "r²SCAN's_relaxation_energy_eV": 1.86, "change_in_a_larger_supercell_eV": 0.01}]}, "(0/−1)": {"r²SCAN's_level_as_percent_of_HSE06's_gap": 85, "G₀W₀'s_level_above_its_valence_band_eV": 9.72, "as_percent_of_its_gap": 84, "steps": [{"from_charge": 0, "to_charge": -1, "G₀W₀'s_level_with_the_atoms_held_eV": 11.67, "r²SCAN's_relaxation_energy_eV": 1.93, "change_in_a_larger_supercell_eV": -0.02}]}, "(−1/−2)": {"r²SCAN's_level_as_percent_of_HSE06's_gap": 86, "G₀W₀'s_level_above_its_valence_band_eV": 9.66, "as_percent_of_its_gap": 83, "steps": [{"from_charge": -2, "to_charge": -1, "G₀W₀'s_level_with_the_atoms_held_eV": 7.94, "r²SCAN's_relaxation_energy_eV": 1.68, "change_in_a_larger_supercell_eV": 0.04}]}, "(−2/−3)": {"r²SCAN's_level_as_percent_of_HSE06's_gap": 87, "G₀W₀'s_level_above_its_valence_band_eV": 9.8, "as_percent_of_its_gap": 85, "steps": [{"from_charge": -2, "to_charge": -3, "G₀W₀'s_level_with_the_atoms_held_eV": 12.1, "r²SCAN's_relaxation_energy_eV": 2.32, "change_in_a_larger_supercell_eV": 0.02}]}, "(−3/−4)": {"r²SCAN's_level_as_percent_of_HSE06's_gap": 97, "G₀W₀'s_level_above_its_valence_band_eV": 10.91, "as_percent_of_its_gap": 94, "steps": [{"from_charge": -4, "to_charge": -3, "G₀W₀'s_level_with_the_atoms_held_eV": 9.74, "r²SCAN's_relaxation_energy_eV": 1.04, "change_in_a_larger_supercell_eV": 0.12}]}}}}, "HSE06": {"method": {"name": "HSE06 supercell at one k-point, with the atoms relaxed from where r²SCAN left them after a search in PBEsol, and corrected for its size, with r²SCAN's changes of energy in a larger supercell of 117 atoms", "program": "Our DFT code, after the semilocal runs in VASP 6.6.1, with our own scripts for the search, the relaxations and the size correction", "known_error": "As it's run here, against 18 measured levels of s and p elements on a site (13 in Si or Ge), this method was 0.08 eV off on average, or 9% of the gap (36% at worst), and mostly too high, where guessing mid-gap is 32% off. That passed our mark. The tests of the method as it's run here weren't blind: the calculation, and our rules for which values count, were refined after results on those cases had been seen, though nothing was fitted to them."}, "values": {"host_band_gap_eV": 9.44, "stable_charges": [2, 0, -1, -2, -3, -4], "further_charges_may_be_stable": true, "transition_levels": [{"charges": "+2/0", "above_valence_band_eV": 4.17, "below_conduction_band_eV": 5.27}, {"charges": "0/-1", "above_valence_band_eV": 8.01, "below_conduction_band_eV": 1.43}, {"charges": "-1/-2", "above_valence_band_eV": 8.22, "below_conduction_band_eV": 1.22}, {"charges": "-2/-3", "above_valence_band_eV": 8.3, "below_conduction_band_eV": 1.14}, {"charges": "-3/-4", "above_valence_band_eV": 9.12, "below_conduction_band_eV": 0.33}], "capture_of_a_carrier": {"charge_before": -1, "captures": "hole", "zero_phonon_line_eV": 8.01, "relaxation_energy_eV": 2.59, "mean_phonon_energy_meV": 34, "huang_rhys_factor": 75.7, "classical_barrier_to_nonradiative_capture_eV": 2.83, "emission_peak_if_radiative_eV": 5.42, "emission_width_at_300_K_eV": 0.92}}}, "DD-RSH-CAM": {"method": {"name": "DD-RSH-CAM supercell at one k-point, with the atoms relaxed from where r²SCAN left them after a search in PBEsol, and corrected for its size, with r²SCAN's changes of energy in a larger supercell of 117 atoms", "program": "Our DFT code, after the semilocal runs in VASP 6.6.1, with our own scripts for the search, the relaxations and the size correction", "known_error": "As it's run here, against 16 measured levels of s and p elements on a site (13 in Si or Ge), this method was 0.10 eV off on average, or 10% of the gap (42% at worst), and mostly too high, where guessing mid-gap is 31% off. That passed our mark. It gave no value for 2 more. The tests of the method as it's run here weren't blind: the calculation, and our rules for which values count, were refined after results on those cases had been seen, though nothing was fitted to them."}, "values": {"host_band_gap_eV": 13.34, "stable_charges": [2, 0, -1, -3, -4], "further_charges_may_be_stable": true, "transition_levels": [{"charges": "+2/0", "above_valence_band_eV": 7.58, "below_conduction_band_eV": 5.76}, {"charges": "0/-1", "above_valence_band_eV": 10.52, "below_conduction_band_eV": 2.82}, {"charges": "-1/-3", "above_valence_band_eV": 11.0, "below_conduction_band_eV": 2.34}, {"charges": "-3/-4", "above_valence_band_eV": 12.01, "below_conduction_band_eV": 1.33}], "capture_of_a_carrier": {"charge_before": -1, "captures": "hole", "zero_phonon_line_eV": 10.52, "relaxation_energy_eV": 2.69, "mean_phonon_energy_meV": 36, "huang_rhys_factor": 75.5, "classical_barrier_to_nonradiative_capture_eV": 5.71, "emission_peak_if_radiative_eV": 7.83, "emission_width_at_300_K_eV": 0.94}}}}, "agreement": "The functionals r²SCAN, HSE06 and DD-RSH-CAM agree that this defect can turn positive (a donor level) or negative (an acceptor level), but not on its charges: in r²SCAN and HSE06 it is stable at a charge of +2, 0, −1, −2, −3 and −4; in DD-RSH-CAM at +2, 0, −1, −3 and −4. A level counts here however deep it is, and needn't dope the crystal. Further charges may be stable in each. Of the levels that can be compared, (+2/0) differs most: r²SCAN, HSE06 and DD-RSH-CAM put it 41%, 44% and 57% of the way up their gaps, and differ by 16% of the gap. These results aren't independent: the hybrids start from r²SCAN's structures and spins, or from each other's, and try no other charge, and r²SCAN takes HSE06's band edges.", "formation_energy_from_the_elements_in_mid_gap": {"about": "The guest comes from its element at 0 K, and any atom that it replaces returns to its own, so no compound limits their chemical potentials. The Fermi level is in the middle of HSE06's gap, and each method has its own lowest charge there. The elements have r²SCAN's structures and magnetic orders in each method, but for weak moments and moves worth under 0.05 eV, and any change that r²SCAN found in a larger supercell is added in each. Unless it's noted otherwise, the r²SCAN and rev-vdW-DF2 values are VASP's, shifted by our DFT code's difference from it on single points in r²SCAN. The HSE06 value comes from the same code and supercells as its levels, with no dispersion forces. The rev-vdW-DF2 value comes from single points in VASP on r²SCAN's structures and spins, at each charge within 0.5 eV of the lowest in r²SCAN. HSE06's and rev-vdW-DF2's formation energies haven't been checked against measurements.", "r²SCAN": {"program": "VASP, shifted towards our DFT code", "charge": 0, "energy_eV": 6.93}, "HSE06": {"program": "our DFT code", "charge": 0, "energy_eV": 6.65, "by_charge_with_fermi_level_at_valence_band_top_eV": {"+2": -1.69, "0": 6.65, "−1": 14.66, "−2": 22.89, "−3": 31.19, "−4": 40.31}}, "rev-vdW-DF2": {"program": "VASP, shifted towards our DFT code", "charge": 0, "energy_eV": 6.14}, "agreement": {"on_the_sign": "they agree", "spread_eV": 0.79, "spread_as_percent_of_the_mean_size": 12}}, "explaining_quantities": {"about": "These are for the first supercell, and the charges that came out stable, except those whose energy is only an estimate. Each functional relaxes from the last one's structure, and stops once it's predicted to gain under 8 meV more (16 in r²SCAN, after its first step), so distances may be a few hundredths of an Å off its own minimum, or still the last one's. One k-point can split bonds that should be equal, by as much as 6% for a soft centre in a narrow gap, and so a splitting of that size doesn't show a real distortion. A guest's move off its site may be false too. Orbitals are Kohn–Sham ones at the supercell's one k-point, which misses the band edges, and count from that functional's own valence-band top with no correction for the cell's charge, so they aren't transition levels. The nearest atoms needn't all be bonded.", "host_band_edges_on_r²SCAN's_structure_with_the_mean_potentials_aligned": {"r²SCAN": {"valence_band_top_eV": 0.0, "conduction_band_bottom_eV": 8.04}, "HSE06": {"valence_band_top_eV": -1.04, "conduction_band_bottom_eV": 8.41}}, "host_static_permittivity_in_r²SCAN_principal_values": [7.2, 7.2, 7.2], "r²SCAN": {"moments_and_shares": "within VASP's atomic spheres", "nearest_atoms_of_the_replaced_atom_Å": {"F": [2.35, 2.35, 2.35, 2.35, 2.35, 2.35, 2.35, 2.35]}, "by_charge": {"+2": {"nearest_atoms_Å": {"F": [1.8, 1.8, 1.8, 1.8, 1.88, 1.88, 3.02, 3.02]}, "guest_off_its_site_Å": 0.4, "largest_move_of_a_host_atom_Å": 0.81, "the_cell's_moment_μB": 0, "highest_filled_orbital": {"eV": 0.09, "percent_on_the_guest": 0}, "lowest_empty_orbital": {"eV": 6.49, "percent_on_the_guest": 46}}, "0": {"no_atom_moved_in_this_functional": true, "nearest_atoms_Å": {"F": [2.33, 2.34, 2.34, 2.34, 2.38, 2.38, 2.39, 2.39]}, "guest_off_its_site_Å": 0.02, "largest_move_of_a_host_atom_Å": 0.02, "the_cell's_moment_μB": 0, "highest_filled_orbital": {"eV": 1.72, "percent_on_the_guest": 38}, "lowest_empty_orbital": {"eV": 7.91, "percent_on_the_guest": 61}}, "-1": {"nearest_atoms_Å": {"F": [2.19, 2.2, 2.22, 2.23, 3.08, 3.08, 3.08, 3.08]}, "guest_off_its_site_Å": 0.79, "largest_move_of_a_host_atom_Å": 0.22, "the_cell's_moment_μB": 1, "moment_on_the_guest_μB": 0.36, "highest_filled_orbital": {"eV": 5.59, "percent_on_the_guest": 68}, "lowest_empty_orbital": {"eV": 7.32, "percent_on_the_guest": 61}}, "-2": {"nearest_atoms_Å": {"F": [2.32, 2.33, 2.34, 2.81, 2.84, 2.85, 3.29], "Ca": [3.36]}, "guest_off_its_site_Å": 0.55, "largest_move_of_a_host_atom_Å": 1.92, "the_cell's_moment_μB": 0, "highest_filled_orbital": {"eV": 5.79, "percent_on_the_guest": 69}, "lowest_empty_orbital": {"eV": 7.44, "percent_on_the_guest": 55}}, "-3": {"nearest_atoms_Å": {"F": [2.29, 2.29, 3.23, 3.28], "Ca": [3.13, 3.15, 3.16, 3.17]}, "guest_off_its_site_Å": 1.07, "largest_move_of_a_host_atom_Å": 1.66, "the_cell's_moment_μB": 1, "moment_on_the_guest_μB": 0.34, "highest_filled_orbital": {"eV": 5.37, "percent_on_the_guest": 66}, "lowest_empty_orbital": {"eV": 6.8, "percent_on_the_guest": 63}}, "-4": {"nearest_atoms_Å": {"F": [2.37, 2.4, 3.39, 3.43], "Ca": [3.04, 3.06, 3.06, 3.07]}, "guest_off_its_site_Å": 1.12, "largest_move_of_a_host_atom_Å": 1.72, "the_cell's_moment_μB": 0, "highest_filled_orbital": {"eV": 6.26, "percent_on_the_guest": 64}, "lowest_empty_orbital": {"eV": 7.81, "percent_on_the_guest": 48}}}}, "HSE06": {"moments_and_shares": "Hirshfeld's and Voronoi's, in our DFT code", "nearest_atoms_of_the_replaced_atom_Å": {"F": [2.35, 2.35, 2.35, 2.35, 2.35, 2.35, 2.35, 2.35]}, "by_charge": {"+2": {"nearest_atoms_Å": {"F": [1.78, 1.78, 1.79, 1.79, 1.87, 1.87, 3.08, 3.08]}, "guest_off_its_site_Å": 0.42, "largest_move_of_a_host_atom_Å": 0.84, "the_cell's_moment_μB": 0, "highest_filled_orbital": {"eV": 0.06, "percent_on_the_guest": 0}, "lowest_empty_orbital": {"eV": 8.38, "percent_on_the_guest": 30}}, "0": {"no_atom_moved_in_this_functional": true, "nearest_atoms_Å": {"F": [2.33, 2.34, 2.34, 2.34, 2.38, 2.38, 2.39, 2.39]}, "guest_off_its_site_Å": 0.02, "largest_move_of_a_host_atom_Å": 0.02, "the_cell's_moment_μB": 0, "highest_filled_orbital": {"eV": 2.17, "percent_on_the_guest": 38}, "lowest_empty_orbital": {"eV": 9.39, "percent_on_the_guest": 38}}, "-1": {"nearest_atoms_Å": {"F": [2.2, 2.21, 2.23, 2.23, 3.09, 3.09, 3.09, 3.09]}, "guest_off_its_site_Å": 0.78, "largest_move_of_a_host_atom_Å": 0.23, "the_cell's_moment_μB": 1, "moment_on_the_guest_μB": 0.59, "highest_filled_orbital": {"eV": 6.18, "percent_on_the_guest": 58}, "lowest_empty_orbital": {"eV": 8.66, "percent_on_the_guest": 49}}, "-2": {"nearest_atoms_Å": {"F": [2.33, 2.33, 2.34, 2.83, 2.86, 2.86, 3.3], "Ca": [3.36]}, "guest_off_its_site_Å": 0.57, "largest_move_of_a_host_atom_Å": 1.91, "the_cell's_moment_μB": 0, "highest_filled_orbital": {"eV": 6.39, "percent_on_the_guest": 56}, "lowest_empty_orbital": {"eV": 8.79, "percent_on_the_guest": 42}}, "-3": {"nearest_atoms_Å": {"F": [2.28, 2.29, 3.25, 3.29], "Ca": [3.14, 3.15, 3.17, 3.17]}, "guest_off_its_site_Å": 1.06, "largest_move_of_a_host_atom_Å": 1.64, "the_cell's_moment_μB": 1, "moment_on_the_guest_μB": 0.62, "highest_filled_orbital": {"eV": 6.13, "percent_on_the_guest": 56}, "lowest_empty_orbital": {"eV": 8.15, "percent_on_the_guest": 53}}, "-4": {"nearest_atoms_Å": {"F": [2.37, 2.4, 3.42, 3.45], "Ca": [3.02, 3.03, 3.04, 3.06]}, "guest_off_its_site_Å": 1.14, "largest_move_of_a_host_atom_Å": 1.7, "the_cell's_moment_μB": 0, "highest_filled_orbital": {"eV": 6.88, "percent_on_the_guest": 56}, "lowest_empty_orbital": {"eV": 9.12, "percent_on_the_guest": 36}}}}, "DD-RSH-CAM": {"moments_and_shares": "Hirshfeld's and Voronoi's, in our DFT code", "nearest_atoms_of_the_replaced_atom_Å": {"F": [2.35, 2.35, 2.35, 2.35, 2.35, 2.35, 2.35, 2.35]}, "by_charge": {"+2": {"nearest_atoms_Å": {"F": [1.75, 1.75, 1.76, 1.76, 1.82, 1.82, 3.15, 3.15]}, "guest_off_its_site_Å": 0.47, "largest_move_of_a_host_atom_Å": 0.91, "the_cell's_moment_μB": 0, "highest_filled_orbital": {"eV": 0.08, "percent_on_the_guest": 0}, "lowest_empty_orbital": {"eV": 13.31, "percent_on_the_guest": 12}}, "0": {"no_atom_moved_in_this_functional": true, "nearest_atoms_Å": {"F": [2.33, 2.34, 2.34, 2.34, 2.38, 2.38, 2.39, 2.39]}, "guest_off_its_site_Å": 0.02, "largest_move_of_a_host_atom_Å": 0.02, "the_cell's_moment_μB": 0, "highest_filled_orbital": {"eV": 3.23, "percent_on_the_guest": 46}, "lowest_empty_orbital": {"eV": 13.36, "percent_on_the_guest": 37}}, "-1": {"nearest_atoms_Å": {"F": [2.19, 2.2, 2.22, 2.23, 3.19, 3.19, 3.19, 3.2]}, "guest_off_its_site_Å": 0.83, "largest_move_of_a_host_atom_Å": 0.29, "the_cell's_moment_μB": 1, "moment_on_the_guest_μB": 0.62, "highest_filled_orbital": {"eV": 7.47, "percent_on_the_guest": 62}, "lowest_empty_orbital": {"eV": 12.53, "percent_on_the_guest": 51}}, "-3": {"nearest_atoms_Å": {"F": [2.3, 2.31, 3.3, 3.33], "Ca": [3.16, 3.17, 3.18, 3.18]}, "guest_off_its_site_Å": 1.04, "largest_move_of_a_host_atom_Å": 1.6, "the_cell's_moment_μB": 1, "moment_on_the_guest_μB": 0.64, "highest_filled_orbital": {"eV": 7.82, "percent_on_the_guest": 59}, "lowest_empty_orbital": {"eV": 12.05, "percent_on_the_guest": 53}}, "-4": {"nearest_atoms_Å": {"F": [2.4, 2.44, 3.47, 3.48], "Ca": [3.06, 3.07, 3.07, 3.07]}, "guest_off_its_site_Å": 1.11, "largest_move_of_a_host_atom_Å": 1.66, "the_cell's_moment_μB": 0, "highest_filled_orbital": {"eV": 8.62, "percent_on_the_guest": 59}, "lowest_empty_orbital": {"eV": 12.96, "percent_on_the_guest": 37}}}}}, "structure": {"host": {"relaxed_in": "r²SCAN", "relaxed_by": "our DFT code", "cell": {"a": 5.438}, "sites": [["Ca", "4a", 0, 0, 0], ["F", "8c", 0.25, 0.25, 0.25]], "starting_structure": "a measured one from the Crystallography Open Database"}, "defect_in_r²SCAN": {"supercell_vectors_Å": [[-2.719, 5.438, 8.157], [8.157, 5.438, 2.719], [-8.157, 5.438, -2.719]], "the_16_nearest_atoms_from_the_guest_by_charge_Å": {"+2": [["F", -0.92, 1.22, 0.95], ["F", 0.93, 1.21, -0.95], ["F", 1.26, -0.45, 1.21], ["F", -1.27, -0.45, -1.2], ["F", -0.99, -1.21, 1.04], ["F", 0.98, -1.23, -1.03], ["F", 1.59, 2.05, 1.54], ["F", -1.58, 2.06, -1.55], ["Ca", -2.76, -2.42, 0.02], ["Ca", 2.77, -2.42, -0.03], ["Ca", -0.02, -2.45, 2.83], ["Ca", 0.03, -2.45, -2.84], ["Ca", -2.79, 0.39, 2.74], ["Ca", 2.75, 0.5, 2.76], ["Ca", -2.74, 0.5, -2.78], ["Ca", 2.8, 0.4, -2.75]], "0": [["F", -1.33, 1.35, -1.36], ["F", -1.33, 1.35, 1.36], ["F", -1.34, -1.36, -1.36], ["F", -1.34, -1.36, 1.36], ["F", 1.39, 1.36, -1.37], ["F", 1.39, 1.36, 1.37], ["F", 1.39, -1.37, -1.37], ["F", 1.4, -1.38, 1.37], ["Ca", -2.7, 2.72, 0.0], ["Ca", -2.7, 0.0, -2.72], ["Ca", -2.7, 0.0, 2.72], ["Ca", -2.7, -2.73, 0.0], ["Ca", 0.03, 2.71, -2.72], ["Ca", 0.03, 2.72, 2.72], ["Ca", 0.03, -2.72, -2.72], ["Ca", 0.03, -2.72, 2.72]], "-1": [["F", 1.49, -1.49, 0.6], ["F", -1.5, -1.49, 0.61], ["F", 1.51, 1.51, 0.61], ["F", -1.52, 1.5, 0.62], ["F", -1.49, -1.48, -2.26], ["F", 1.5, -1.48, -2.25], ["F", 1.5, 1.48, -2.25], ["F", -1.49, 1.48, -2.26], ["Ca", 2.74, 0.01, 1.94], ["Ca", -2.73, 0.0, 1.96], ["Ca", -0.01, -2.75, 1.96], ["Ca", -0.01, 2.75, 1.96], ["F", 1.37, -1.37, 3.3], ["F", 1.37, 1.37, 3.3], ["F", -1.36, -1.37, 3.32], ["F", -1.36, 1.37, 3.32]], "-2": [["F", -1.73, 1.08, -1.1], ["F", 1.11, -1.71, -1.12], ["F", 1.1, 1.09, 1.75], ["F", -1.79, 1.2, 1.8], ["F", 1.22, -1.82, 1.82], ["F", -1.81, -1.82, -1.24], ["F", -1.91, -1.9, 1.88], ["Ca", 2.39, 2.36, 0.2], ["Ca", -0.17, 2.37, -2.38], ["Ca", 2.38, -0.19, -2.4], ["F", 2.17, 2.13, -2.15], ["Ca", -3.04, 2.38, 0.32], ["Ca", 2.4, -0.32, 3.02], ["Ca", 2.39, -3.03, 0.32], ["Ca", -3.03, -0.32, -2.4], ["Ca", -0.31, -3.04, -2.42]], "-3": [["F", -0.48, 1.58, 1.59], ["F", -0.5, -1.55, -1.62], ["Ca", -1.69, -2.63, 0.08], ["Ca", -1.67, -0.07, 2.67], ["Ca", -1.69, 0.12, -2.67], ["Ca", -1.66, 2.7, -0.12], ["F", 2.5, -1.43, -1.48], ["F", 2.52, 1.49, 1.48], ["F", 2.56, -1.5, 1.56], ["F", 2.59, 1.6, -1.54], ["F", -1.27, -2.27, 2.32], ["F", -1.25, 2.33, -2.34], ["F", -3.11, -1.3, -1.34], ["F", -3.09, 1.38, 1.36], ["F", -3.27, -1.3, 1.34], ["F", -3.26, 1.37, -1.31]], "-4": [["F", -0.47, 1.62, 1.67], ["F", -0.49, -1.64, -1.67], ["Ca", -1.64, 0.11, -2.56], ["Ca", -1.64, -2.57, 0.1], ["Ca", -1.6, 2.61, -0.1], ["Ca", -1.64, -0.09, 2.6], ["F", 2.62, -1.49, -1.54], ["F", 2.65, 1.52, 1.55], ["F", 2.69, -1.56, 1.62], ["F", -1.26, -2.31, 2.36], ["F", -1.23, 2.34, -2.36], ["F", 2.72, 1.63, -1.59], ["F", -3.13, -1.34, -1.33], ["F", -3.11, 1.38, 1.39], ["F", -3.26, 1.38, -1.32], ["F", -3.29, -1.34, 1.38]]}}}, "notes": {"on all the methods": ["Charges from +2 to −4 were calculated, in a supercell of 60 atoms whose images lie 10.2 Å apart. There, at one mean-value k-point, away from Γ, VASP relaxed 106 defect structures with PBEsol, and then, with r²SCAN, the best at each charge that the defect held. A relaxation stops, often at its first step in the second functional, once it is predicted to gain under 4 meV more in the first or 8 meV in the second (16 after its first step), and that gain is counted. One that runs out of steps may have up to 50 meV left. The size correction (after Kumagai and Oba) uses a static permittivity of 7.2. Of the structures in PBEsol, 64 began from random distortions, at charges of +2, 0, −1, −2, −3 and −4. Where PBEsol left other forms near the best there, the lowest few were relaxed in r²SCAN too. Last, eleven in PBEsol began from the best structure of a nearby charge. That stage, with its finds carried to nearby charges, lowered the first supercell's own state by 0.13 eV at +2 and 0.07 eV at −1. Since the first supercell's size can decide between close structures, two more of them, at a charge of −4, were relaxed in r²SCAN in a larger one too. No clearly lower state came of that.", "Only the nearest neighbours are listed, so longer bonds may be left out.", "Every value leaves out spin–orbit coupling, which in r²SCAN hardly changes the host's gap.", "The host was relaxed with its symmetry kept. On a coarser k-mesh that both codes took, VASP's gap with the supercell's PAW files differs from our DFT code's in HSE06 by −0.006 eV (−0.1%), and in DD-RSH-CAM by −0.030 eV (−0.2%).", "DD-RSH-CAM's share of exact exchange comes from the electronic permittivity in r²SCAN, and wasn't made self-consistent. Fitted to the screening in the random-phase approximation on r²SCAN's bands, its inverse range is 1.51 Å⁻¹.", "The search can still miss a lower structure. In 91 settled defects of a random sample, twelve further random starting structures at each charge that they held lowered the least energy at some Fermi level by over 0.1 eV in 11, in r²SCAN's first supercell. The median of those falls was 0.4 eV (17% of the gap), and the largest 1.9 eV. Counting unstable charges too, 27 of 424 states fell by over 0.1 eV. This record's values include no such further random structures.", "At a charge of +2 and −1, the stage with random starts replaced the search's earlier state, for a gain of under 0.5 eV. That earlier state didn't go on to any larger supercell or hybrid, where it could be the lower. ", "To scale any error here, 0.1 eV is 1.1% of this crystal's gap in HSE06. The tests and other runs of ours that the methods' notes cite mostly used earlier builds of the programs."], "on r²SCAN": ["Aligned by the mean electrostatic potential, HSE06's valence-band top lies 1.04 eV below r²SCAN's, and its conduction-band bottom 0.37 eV above r²SCAN's, whose gap is 8.04 eV with the supercell's settings. Unless it is said below, a deep level stays put while those edges move, so its depth changes by that edge's shift.", "With r²SCAN, VASP also relaxed the states that are stable or nearly so in a larger supercell, of 117 atoms whose images lie 12.8 Å apart, and corrected them likewise. That changed their energies by +0.33 eV at +2, −0.01 eV at +1, 0.00 eV at 0, −0.02 eV at −1, +0.02 eV at −2, +0.04 eV at −3 and +0.16 eV at −4. The results include those changes, while the structures and the relaxation that follows a capture are the first cell's. Any other charge takes the change of the nearest one that was repeated. Counting from the valence-band top, the first cell alone gave (+2/0) at 4.06 eV; (0/−1) at 8.01 eV; (−1/−2) at 8.12 eV; (−2/−3) at 8.16 eV; (−3/−4) at 9.07 eV. A still larger cell might move (+2/0) and (−3/−4) by up to as much again, either way.", "The level (+2/0) takes more than one electron at once (negative U), and there the charge +1 lies 0.69 eV higher.", "At a charge of +2, it has 6 F at 1.80 to 1.88 Å, where Ca had 8 F at 2.35 Å (of which 2 F are now 3.02 Å away), and lies 0.4 Å off the site, and 2 F atoms have moved 0.8 Å towards the defect's site. At a charge of 0, it has 8 F at 2.33 to 2.39 Å, where Ca had 8 F at 2.35 Å. At a charge of −1, with one unpaired electron and 70% of the atoms' spin on one Ge, it has 4 F at 2.19 to 2.23 Å, where Ca had 8 F at 2.35 Å (of which 4 F are now 3.08 Å away), and lies 0.8 Å off the site. At a charge of −2, it has 4 F at 2.32 to 2.81 Å, where Ca had 8 F at 2.35 Å (of which 4 F are now 2.84 to 3.72 Å away), and lies 0.6 Å off the site, and one F atom has moved 1.9 Å away from the defect's site. At a charge of −3, with one unpaired electron and 75% of the atoms' spin on one Ge, it has 2 F at 2.29 Å, where Ca had 8 F at 2.35 Å (of which 6 F are now 3.23 to 3.53 Å away), and lies 1.1 Å off the site, and 2 F atoms have moved 1.7 Å away from the defect's site.", "At a charge of −1 the defect can capture a hole from the valence-band top, which frees 7.99 eV. The atoms then move, by 7.2 amu^½ Å in mass-weighted distance, and give 2.54 eV to phonons, so the emission peaks at 5.45 eV. Of that relaxation, 0.66 eV is the correction for the cell's size, mostly for the ions' polarisation beyond it. The motion and its forces are only those within the cell. By the forces that set off that motion, the phonons' mean energy is 33 meV, and so the Huang–Rhys factor is 78. That makes the band 0.68 eV wide at half its height in the cold, and 0.91 eV at 300 K. The two states' parabolas cross 2.9 eV up, which is the classical barrier to capture without light. Any error in HSE06's gap passes into these energies. Stiff modes rule the phonons' mean energy, so the Huang–Rhys factor is a lower bound. The hole is taken from its band's edge, though by this method it first traps itself in this crystal, by 1.76 eV, which would lower the zero-phonon line by as much. In our tests of an earlier version of this method in GaN, emission peaks were 0.15 to 0.9 eV too low, or 4 to 26% of its gap.", "That near the conduction-band bottom, and at so high a charge, (−3/−4) may not lie in the gap at all, given the error of the correction for the cell's size. The search stops at a charge of −4, though the defect may have room for more electrons. So a level may be missing, and the formation energy too high where the Fermi level is high.", "F₂ is taken as no richer than at 1000 K and 1 bar, and all else is at 0 K. With the Fermi level less than 3.37 eV above the valence-band top, or less than 0.98 eV below the conduction-band bottom, its energy is below zero, so it would form until it had pushed the Fermi level back.", "The size correction reaches 4.0 eV in the first supercell, so the energy at a charge of −3 and −4 is less sure. The level (−3/−4) lies inside r²SCAN's own conduction band, and would leave the gap if it moved with that edge to HSE06's. The charges −1 and −2 are stable by 0.08 eV at most, which is within this method's error, so they may not all be stable. Its structure at a charge of −4 isn't described here, and may differ by bonds that are broken or made. HSE06 often makes so wide a gap too narrow, by a few tenths of an eV or, in the widest, by over 2 eV, so levels may lie further from one edge or both than is given, and one just inside the true gap may be missed. The edges' error also passes into the formation energies of charged states, and of those with a shallow or localised carrier.", "The chemical potentials rest on energies at 0 K in r²SCAN, by our DFT code, of the elements, the host and any competing phases, each relaxed within its symmetry and searched for lower magnetic states in small cells. Those phases were picked from lists of known and predicted crystals by earlier calculations and learned potentials' estimates, so one may have been missed. Unmeasured cells that seem to be only the host with a little of the guest weren't counted.", "The potentials depend on a compound of which our lists have no measured structure. If it isn't really so stable, the defect would usually cost less."], "on HSE06": ["Our DFT code then relaxed the perfect cell and seven of the defect's structures in HSE06, on the same lattice. The perfect cell's atoms hardly moved. The valence-band top is the perfect cell's highest level, moved by HSE06's step from its k-point to the true top, and the gap of 9.4 eV is HSE06's by our DFT code.", "At each structure's end our DFT code searched for a lower electronic state, with the net spin free. The atoms were held in that search, so it can miss a state that is lower only once they have moved. For the states that count it found none more than 0.03 eV lower.", "With r²SCAN, VASP also relaxed the states that are stable or nearly so in a larger supercell, of 117 atoms whose images lie 12.8 Å apart, and corrected them likewise. That changed their energies by +0.33 eV at +2, −0.01 eV at +1, 0.00 eV at 0, −0.02 eV at −1, +0.02 eV at −2, +0.04 eV at −3 and +0.16 eV at −4. HSE06 wasn't run in that cell, and its energies at those charges are given the same changes. A still larger cell might move a level by up to as much again, either way. Any other charge takes the change of the nearest one that was repeated.", "As the Fermi level rises through the gap, the defect's charge goes from +2 to 0, then −1, then −2, then −3, then −4. (+2/0) lies 4.17 eV above the valence-band top and 5.27 eV below the conduction-band bottom. It takes more than one electron at once (negative U), and there the charge +1 lies 0.92 eV higher. (0/−1) lies 8.01 eV above the valence-band top and 1.43 eV below the conduction-band bottom. (−1/−2) lies 8.22 eV above the valence-band top and 1.22 eV below the conduction-band bottom. (−2/−3) lies 8.30 eV above the valence-band top and 1.14 eV below the conduction-band bottom. (−3/−4) lies 9.12 eV above the valence-band top and 0.33 eV below the conduction-band bottom.", "Counting from the valence-band top, the study from r²SCAN's energies, in the same gap, has (+2/0) at 3.90 eV; (0/−1) at 7.99 eV; (−1/−2) at 8.15 eV; (−2/−3) at 8.18 eV; (−3/−4) at 9.19 eV.", "At a charge of +2, it has 6 F at 1.78 to 1.87 Å, where Ca had 8 F at 2.35 Å (of which 2 F are now 3.08 Å away), and lies 0.4 Å off the site, and 2 F atoms have moved 0.8 Å towards the defect's site. At a charge of 0, it has 8 F at 2.33 to 2.39 Å, where Ca had 8 F at 2.35 Å. At a charge of −1, with one unpaired electron and 60% of the atoms' spin on one Ge, it has 4 F at 2.20 to 2.23 Å, where Ca had 8 F at 2.35 Å (of which 4 F are now 3.09 Å away), and lies 0.8 Å off the site. At a charge of −2, it has 4 F at 2.33 to 2.83 Å, where Ca had 8 F at 2.35 Å (of which 4 F are now 2.86 to 3.70 Å away), and lies 0.6 Å off the site, and one F atom has moved 1.9 Å away from the defect's site. At a charge of −3, with one unpaired electron and 62% of the atoms' spin on one Ge, it has 2 F at 2.29 Å, where Ca had 8 F at 2.35 Å (of which 6 F are now 3.25 to 3.52 Å away), and lies 1.1 Å off the site, and 2 F atoms have moved 1.6 Å away from the defect's site.", "The defect's own relaxation in HSE06 gained 0.04 eV at +2, 0.03 eV at +1, 0.00 eV at 0, 0.01 eV at −1, 0.02 eV at −2, 0.03 eV at −3 and 0.03 eV at −4.", "At a charge of −1 the defect can capture a hole from the valence-band top, which frees 8.01 eV. The atoms then move, by 7.3 amu^½ Å in mass-weighted distance, and give 2.59 eV to phonons, so the emission peaks at 5.42 eV. Of that relaxation, 0.67 eV is the correction for the cell's size, mostly for the ions' polarisation beyond it. The motion and its forces are only those within the cell. By the forces that set off that motion, the phonons' mean energy is 34 meV, and so the Huang–Rhys factor is 76. That makes the band 0.70 eV wide at half its height in the cold, and 0.92 eV at 300 K. The two states' parabolas cross 2.8 eV up, which is the classical barrier to capture without light. Any error in HSE06's gap passes into these energies. Stiff modes rule the phonons' mean energy, so the Huang–Rhys factor is a lower bound. This hybrid's light, as it's calculated here, wasn't checked against measurement.", "The search stops at a charge of −4, though the defect may have room for more electrons. So a level may be missing where the Fermi level is high.", "The charges −1 and −2 are stable by 0.11 eV at most, which is within this method's error, so they may not all be stable. HSE06 often makes so wide a gap too narrow, by a few tenths of an eV or, in the widest, by over 2 eV, so levels may lie further from one edge or both than is given, and one just inside the true gap may be missed."], "on DD-RSH-CAM": ["Our DFT code then relaxed the perfect cell and seven of the defect's structures in DD-RSH-CAM, on the same lattice. The perfect cell's atoms hardly moved. The valence-band top is the perfect cell's highest level, moved by DD-RSH-CAM's step from its k-point to the true top, and the gap of 13.3 eV is DD-RSH-CAM's by our DFT code. DD-RSH-CAM's share of exact exchange falls from 100% at short range to 46% at long range, which is the inverse of the crystal's electronic permittivity, and is half way between at 0.3 Å.", "At each structure's end our DFT code searched for a lower electronic state, with the net spin free. The atoms were held in that search, so it can miss a state that is lower only once they have moved. For the states that count it found none more than 0.03 eV lower.", "With r²SCAN, VASP also relaxed the states that are stable or nearly so in a larger supercell, of 117 atoms whose images lie 12.8 Å apart, and corrected them likewise. That changed their energies by +0.33 eV at +2, −0.01 eV at +1, 0.00 eV at 0, −0.02 eV at −1, +0.02 eV at −2, +0.04 eV at −3 and +0.16 eV at −4. DD-RSH-CAM wasn't run in that cell, and its energies at those charges are given the same changes. A still larger cell might move a level by up to as much again, either way. Any other charge takes the change of the nearest one that was repeated.", "As the Fermi level rises through the gap, the defect's charge goes from +2 to 0, then −1, then −3, then −4. (+2/0) lies 7.58 eV above the valence-band top and 5.76 eV below the conduction-band bottom. It takes more than one electron at once (negative U), and there the charge +1 lies 1.39 eV higher. (0/−1) lies 10.52 eV above the valence-band top and 2.82 eV below the conduction-band bottom. (−1/−3) lies 11.00 eV above the valence-band top and 2.34 eV below the conduction-band bottom. It takes more than one electron at once, but there the charge −2 lies 0.05 eV higher, so near that a negative U isn't shown. (−3/−4) lies 12.01 eV above the valence-band top and 1.33 eV below the conduction-band bottom.", "Counting from the valence-band top, the study from r²SCAN's energies, in HSE06's gap of 9.4 eV, has (+2/0) at 3.90 eV; (0/−1) at 7.99 eV; (−1/−2) at 8.15 eV; (−2/−3) at 8.18 eV; (−3/−4) at 9.19 eV. That puts (+2/0) 5.54 eV, (0/−1) 1.46 eV, (−1/−2) 1.29 eV, (−2/−3) 1.27 eV and (−3/−4) 0.26 eV below HSE06's conduction-band bottom.", "At a charge of +2, it has 6 F at 1.75 to 1.82 Å, where Ca had 8 F at 2.35 Å (of which 2 F are now 3.15 Å away), and lies 0.5 Å off the site, and 3 F atoms have moved 0.7 to 0.9 Å off their sites. At a charge of 0, it has 8 F at 2.33 to 2.39 Å, where Ca had 8 F at 2.35 Å. At a charge of −1, with one unpaired electron and 63% of the atoms' spin on one Ge, it has 4 F at 2.19 to 2.23 Å, where Ca had 8 F at 2.35 Å (of which 4 F are now 3.19 Å away), and lies 0.8 Å off the site. At a charge of −3, with one unpaired electron and 64% of the atoms' spin on one Ge, it has 2 F at 2.30 Å, where Ca had 8 F at 2.35 Å (of which 6 F are now 3.30 to 3.48 Å away), and lies 1.0 Å off the site, and 2 F atoms have moved 1.6 Å away from the defect's site. At a charge of −4, it has 2 F at 2.40 to 2.44 Å, where Ca had 8 F at 2.35 Å (of which 6 F are now 3.47 to 3.64 Å away), and lies 1.1 Å off the site, and 2 F atoms have moved 1.7 Å away from the defect's site.", "At a charge of −2 it can rearrange, but the best such structure that was found misses being stable by 0.05 eV where it comes nearest: it has 3 F at 2.35 Å, where Ca had 8 F at 2.35 Å (of which 5 F are now 2.89 to 3.65 Å away), and lies 0.6 Å off the site, and one F atom has moved 1.8 Å away from the defect's site.", "The defect's own relaxation in DD-RSH-CAM gained 0.26 eV at +2, 0.18 eV at +1, 0.00 eV at 0, 0.05 eV at −1, 0.07 eV at −2, 0.08 eV at −3 and 0.10 eV at −4.", "At a charge of −1 the defect can capture a hole from the valence-band top, which frees 10.52 eV. The atoms then move, by 7.8 amu^½ Å in mass-weighted distance, and give 2.69 eV to phonons, so the emission peaks at 7.83 eV. Of that relaxation, 0.69 eV is the correction for the cell's size, mostly for the ions' polarisation beyond it. The motion and its forces are only those within the cell. By the forces that set off that motion, the phonons' mean energy is 36 meV, and so the Huang–Rhys factor is 75. That makes the band 0.73 eV wide at half its height in the cold, and 0.94 eV at 300 K. The two states' parabolas cross 5.7 eV up, which is the classical barrier to capture without light. Any error in DD-RSH-CAM's gap passes into these energies. Stiff modes rule the phonons' mean energy, so the Huang–Rhys factor is a lower bound. This hybrid's light, as it's calculated here, wasn't checked against measurement.", "The search stops at a charge of −4, though the defect may have room for more electrons. So a level may be missing where the Fermi level is high.", "In our tests on seven alkali halides, DD-RSH-CAM's gap was within 0.45 eV of the measured one in five, and 0.8 and 1.3 eV too wide in the two fluorides. So this gap may be too wide, and levels may lie nearer one edge or both than is given."]}, "run_times": ["HSE06 single point, with a search for lower states, in our DFT code, 2 runs (60 atoms): 181 to 194 s each on 8 vCPUs (AMD EPYC, Intel Xeon).", "HSE06 relaxation, with a search for lower states, in our DFT code, 8 runs (60 atoms): 82 to 1,122 s each on 8 vCPUs (AMD EPYC, Intel Xeon).", "HSE06 band edges of the host in our DFT code (3 atoms): 7 s on 16 vCPUs (AMD EPYC).", "DD-RSH-CAM single point, with a search for lower states, in our DFT code, 2 runs (60 atoms): 222 to 270 s each on 8 vCPUs (AMD EPYC, Intel Xeon).", "DD-RSH-CAM relaxation, with a search for lower states, in our DFT code, 8 runs (60 atoms): 139 to 998 s each on 8 vCPUs (AMD EPYC, Intel Xeon).", "DD-RSH-CAM band edges of the host in our DFT code (3 atoms): 8 s on 16 vCPUs (AMD EPYC).", "HSE06 single point of a reference in our DFT code, 2 runs (1 to 2 atoms): 13 to 20 s each on 8 vCPUs (AMD EPYC).", "r²SCAN single point, with a search for lower states, in our DFT code, 7 runs (60 atoms): 30 to 140 s each on 8 vCPUs (AMD EPYC, Intel Xeon).", "r²SCAN single point of a reference in our DFT code, 2 runs (1 to 2 atoms): 3 to 4 s each on 8 vCPUs (AMD EPYC).", "G₀W₀ of the host in our DFT code (3 atoms): 6 s on 16 vCPUs (AMD EPYC).", "G₀W₀ of a doped supercell in our DFT code, 4 runs (60 atoms): 100 to 358 s each on 16 vCPUs (Intel Xeon)."]}